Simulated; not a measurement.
{"formula": "Na3Tl3VBr8", "space_group": "R-3m", "property": "relaxed structure and formation energy", "method": {"name": "r²SCAN+U+rVV10 (U = 1 eV on V)", "program": "our DFT code", "known_error": "On oxides and halides with a U in our tests, it missed measured formation enthalpies by 0.03 eV per atom and volumes by 2% on average. Its competing phases and elements may have used any of our builds. Put on one zero, their energies agreed within 0.13 meV per atom in nine of ten, but about one magnetic run in fifty ended in another state."}, "notes": ["A learned potential took the relaxation's first steps, and DFT finished it. No distortion of lower symmetry was looked for, except any that an order of spins or orbitals brings, so the crystal may be unstable against one.", "The values with spin–orbit coupling rest on a further run, with no atom moved and the spins started along c. All the others leave it out. In our tests on six compounds, our DFT code and VASP differed by 0.01 eV per atom on average in the coupling's effect on the formation energy.", "The hull is built from a list of measured and predicted phases of these elements, in the same method. Most of those were relaxed by a learned potential and then loosely by DFT, which in a few left the potential's cell as it was.", "The energies of the metals with a U, and of O₂, F₂ and Cl₂, each have a shift that is fitted to measured formation enthalpies.", "A label such as Br1 counts that element's sites, in the structure's order.", "The formation energy is relative to bcc Na, hcp Tl, V's fitted energy and solid Br₂.", "Our list of phases has no other structure of this formula, so none was compared.", "In our tests on five chlorides and bromides, the gap in r²SCAN with a U was up to 1.5 eV too narrow.", "With spin–orbit coupling a gap in r²SCAN+U+rVV10 is usually too narrow, so it needn't be nearer the real one than the gap without.", "r²SCAN+U+rVV10 can choose the wrong magnetic order, or give one to a crystal that really has none."], "caution": "Some of these results are doubtful; see the notes after them.", "values": {"formation_energy_eV_per_atom": -1.305, "energy_above_hull_meV_per_atom": 42, "band_gap_eV": 2.3, "gap_is_direct": false, "least_direct_gap_eV": 2.4, "density_g_per_cm3": 4.85, "volume_Å3_per_atom": 31.33, "magnetic_order": "ferromagnetic", "kind_of_order_is_decided_in_this_method": false, "net_moment_μB_per_formula_unit": 3.0, "formation_energy_with_spin_orbit_eV_per_atom": -1.269, "band_gap_with_spin_orbit_eV": 2.14, "dimensions_of_bonding": 3, "is_polar": false, "nearest_neighbours_Å": {"V–Br": 2.7, "Na–Br": 2.93, "Tl–Br": 3.28}, "neighbours": {"Na": "6 Br (2 at 2.93 and 4 at 2.95 Å) [NaBr₆ octahedron, angles 79 to 101°]", "Tl": "6 Br (2 at 3.28 and 4 at 3.29 Å) [TlBr₆ octahedron, angles 72 to 108°]", "V": "6 Br at 2.70 Å [VBr₆ octahedron]", "Br1": "3 Na at 2.93 Å and 3 Tl at 3.28 Å", "Br2": "1 V at 2.70 Å, 2 Na at 2.95 Å and 2 Tl at 3.29 Å"}, "lowest_mixture_of_other_formulas": [{"formula": "NaBr", "space_group": "Fm-3m", "share_of_atoms": 0.4, "formation_energy_eV_per_atom": -1.8, "structure_is_from": "the Materials Project"}, {"formula": "TlVBr3", "space_group": "Pnma", "share_of_atoms": 0.333, "formation_energy_eV_per_atom": -1.117, "structure_is_by_analogy": true}, {"formula": "TlBr", "space_group": "Pm-3m", "share_of_atoms": 0.267, "formation_energy_eV_per_atom": -0.954, "structure_is_from": "the Materials Project"}], "energy_above_that_mixture_meV_per_atom": 42}, "structure": {"cell": {"a": 8.411, "c": 23.015}, "sites": [["Na", "9d", 0.5, 0, 0.5], ["Tl", "9e", 0.5, 0, 0], ["V", "3b", 0, 0, 0.5], ["Br", "6c", 0, 0, 0.2378], ["Br", "18h", 0.153, 0.847, 0.566]], "relaxed_in": "r²SCAN+U+rVV10 (U = 1 eV on V)", "before_relaxation": {"source": "a calculated one from the Alexandria database", "space_group": "R-3m", "cell": {"a": 8.666, "c": 23.155}, "sites": [["Na", "9d", 0.5, 0, 0.5], ["Tl", "9e", 0.5, 0, 0], ["V", "3b", 0, 0, 0.5], ["Br", "6c", 0, 0, 0.2382], ["Br", "18h", 0.1485, 0.8515, 0.5651]]}}, "notes_on_the_results": {"notes": ["Another state ties with parallel spins, which are shown by convention.", "Through its 6 Br, Na shares edges with 4 Na, 4 Tl and 2 V, and corners with 6 Tl. Through its 6 Br, Tl shares edges with 4 Na, 4 Tl and 2 V, and corners with 6 Na. Through its 6 Br, V shares edges with 6 Na and 6 Tl.", "The magnetic order is undecided, since the lowest states are too close to rank with confidence. The spins lie 8.4 Å or more apart and hardly couple, so they would be paramagnetic at all but the lowest temperatures.", "Occupations of the d shells' natural orbitals, out of 1 for each spin, with U = 1 eV on V: V, majority 0.99 × 3, 0.16 × 2 and minority 0.12 × 2, 0.03 × 3.", "The band gap is indirect, from the zone-boundary point k = (0.5, 0, 0.5) to Γ. Both edges of the gap belong to the majority spin. The least direct gap within one spin lies at Γ. Here k is in the reciprocal axes of the conventional cell."]}, "run_times": {"relaxation_and_ground_state": ["The learned potential PET-OMat, first guess at the structure, which DFT may not use (15 atoms): 5 s on 4 vCPUs (AMD EPYC).", "Our DFT code, r²SCAN+U+rVV10 single point, 5 runs (15 atoms): from 11 s (25 k-points, light settings) to 20 s (25 k-points, spin-polarised) on 4 vCPUs (Intel Xeon), summing to 83 s.", "Our DFT code, r²SCAN+U+rVV10 single point, 3 runs (30 atoms, spin-polarised, light settings): from 5 s to 19 s (both of those: 16 k-points) on 16 vCPUs, summing to 38 s.", "Our DFT code, r²SCAN+U+rVV10 relaxation, 3 runs (spin-polarised): from 7 s (15 atoms, 108 k-points, 2 steps) to 63 s (30 atoms, 54 k-points, 2 steps) on 16 vCPUs, summing to 81 s.", "Our DFT code, r²SCAN+U+rVV10 single point with band energies, 3 runs (15 atoms, spin-polarised): from 6 s (16 k-points, bands at 12 k-points) to 24 s (108 k-points, bands at 24 k-points) on 16 vCPUs, summing to 49 s.", "Our DFT code, r²SCAN+U+rVV10+SOC single point with band energies, 2 runs (15 atoms, 16 k-points): 22 s (with a search for the band edges over many further k-points) and 23 s (bands at 12 k-points) on 16 vCPUs (Intel Xeon).", "Together these used 63 vCPU-minutes."]}}